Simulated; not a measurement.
{"formula": "NaPtAlO4", "space_group": "Imma", "property": "refractive index and optical absorption", "method": {"name": "r²SCAN by independent particles, moved to HSE06's gap, without excitons, local fields, phonons or spin–orbit coupling", "program": "dft", "known_error": "In our tests on 54 crystals with direct gaps over 1.2 eV, it missed the refractive index measured below the gap by 3% on average, while Abbe numbers were about a quarter too high, and absorption near the edge was often only half the measured."}, "notes": ["If p, d or f levels of Pt form a band edge, spin–orbit coupling mixes them, which can brighten a weak or forbidden transition, though not one that parity forbids.", "If this gap lies between the filled and the empty d levels of Pt, excitations within that shell can absorb light far below it.", "The onsets share the error of HSE06's gap. We have no test on such crystals, and in our tests on nine compounds of Pd, Pt or Ir without moments, none an oxide, fluoride or chloride, HSE06 missed the measured gap by 0.3 eV on average, either way.", "Coordinates of k are in the reciprocal axes of the conventional cell.", "The remaining notes are on the crystal's structure and ground state.", "In our tests on compounds of Rh, Ir, Pd, Pt or Au with oxygen or a halogen, the gap in r²SCAN was typically 30 to 50% narrower than HSE06's, which may itself be too wide."], "values": {"refractive_index_at_long_wavelengths": 2.09, "electronic_permittivity": 4.35, "refractive_index_at_589_nm": 2.15, "refractive_index_at_589_nm_by_polarisation": {"along a": 1.99, "along b": 2.3, "along c": 2.15}, "birefringence_at_long_wavelengths": 0.275, "birefringence_at_589_nm": 0.313, "abbe_number": 22, "onset_of_direct_absorption_at_1_per_μm_eV": 3.82, "onset_above_band_gap_eV": 0.16, "onset_of_direct_absorption_at_10_per_μm_eV": 4.51, "direct_absorption_at_589_nm_per_μm": 0, "efficiency_of_an_ideal_solar_cell_0.5_μm_thick_by_direct_absorption_percent": 0.3}, "structure": {"cell": {"a": 5.771, "b": 6.319, "c": 8.535}, "sites": [["Na", "4e", 0, 0.25, 0.6465], ["Pt", "4a", 0, 0, 0], ["Al", "4c", 0.25, 0.25, 0.25], ["O", "8h", 0, 0.0512, 0.2369], ["O", "8i", 0.2206, 0.25, 0.0238]], "relaxed_in": "r²SCAN", "starting_structure": "a calculated one from the Alexandria database"}, "ground_state": {"method": "r²SCAN", "program": "dft", "energy_above_hull_meV_per_atom": 0, "magnetic_order": "none"}, "notes_on_the_results": {"notes": ["Every transition is moved up by 1.34 eV, which makes the least direct gap 3.69 eV, as in HSE06. The band gap in HSE06 is 3.66 eV, and without phonons nothing is absorbed between the two.", "The transition across r²SCAN's least direct gap, at the zone-boundary point k = (0, 0, 1), is forbidden or nearly so: its Kane energy 2|p|²/m is under 0.01 eV. The first transition at that point whose mean Kane energy is 1 eV or more lies 1.69 eV higher.", "The polarisations' onsets lie close together: their spread, from where one reaches 1 per μm to where all do, is 0.08 eV.", "Up to 11 eV, the mean ε₂, smoothed by 0.1 eV, has peaks of 8.1 at 6.1 eV and 5.8 at 6.8 eV."]}, "run_times": {"this_property": ["HSE06 single point with band energies (14 atoms, 4×4×4 k-mesh, bands at 4 k-points): 12 s on 16 vCPUs (AMD EPYC).", "r²SCAN single point with independent-particle optics (14 atoms, 5×5×5 k-mesh, 101 bands, k·p interpolation between the k-points): 83 s on 4 vCPUs (Intel Xeon).", "r²SCAN single point with independent-particle optics (14 atoms, 5×5×5 k-mesh, 1 k-point for the optics, 30 empty bands): 11 s on 4 vCPUs (AMD EPYC).", "Together these used 9.5 vCPU-minutes."]}}